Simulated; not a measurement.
{"formula": "Cs2NiO2", "space_group": "I4/mmm", "property": "band gap", "method": {"name": "HSE06, without phonons or spin–orbit coupling", "program": "dft", "known_error": "In our tests on 44 magnetic insulators of 3d metals, HSE06 missed the measured gap, mostly an edge of absorption, by 0.7 eV on average, and was usually too wide."}, "notes": ["Whether the gap is direct is judged in the zone of the magnetic cell, which is twice as large as the crystal's primitive cell and folds its bands.", "Excitations within a partly filled d shell can absorb light far below this gap.", "The remaining notes are on the crystal's structure and ground state.", "r²SCAN+U+rVV10 can choose the wrong magnetic order, or give one to a crystal that really has none."], "structure": {"cell": {"a": 4.336, "c": 13.553}, "sites": [["Cs", "4e", 0, 0, 0.3477], ["Ni", "2a", 0, 0, 0], ["O", "4e", 0, 0, 0.1248]], "relaxed_in": "r²SCAN+U+rVV10 (U = 2.4 eV on Ni)", "starting_structure": "a calculated one from the Materials Project"}, "values": {"band_gap_eV": 4.18, "gap_type": "indirect, but nearly direct", "least_direct_gap_eV": 4.21, "sizes_of_the_largest_moments_within_atomic_spheres_μB": {"Ni": 1.41, "O": 0.26}}, "ground_state": {"method": "r²SCAN+U+rVV10", "program": "dft", "energy_above_hull_meV_per_atom": 0, "band_gap_eV": 2.76, "magnetic_order": "antiferromagnetic"}, "run_times": {"this_property": ["HSE06 single point with band energies (10 atoms, 36 k-points, bands at 6 k-points, spin-polarised): 28 s on 16 vCPUs (AMD EPYC)."]}}